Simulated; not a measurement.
{"material": "amorphous Mg₀.₅Ta₀.₅O₁.₀₇N₀.₄₆ on GaN", "family": "amorphous insulators on GaN and silicon carbide", "design": {"channel": "GaN", "host": "Ta", "guest": "Mg", "share": 0.5, "nitrogen": 0.3}, "what": "one periodic stack of amorphous Mg₀.₅Ta₀.₅O₁.₀₇N₀.₄₆ and GaN(0001), with two interfaces", "formula": "Ga120Mg24Ta24H18N144O57", "method": "Quenched from the melt with the learned potential PET-MAD, and partly relaxed in r²SCAN with the channel's inner planes held. The barriers use this stack's line-up, HSE06 edges for the channel, and dielectric-dependent PBE0 edges for the vibrating glass. The channel is two mirrored halves, whose backs are capped with hydrogen and face each other across a gap.", "check_against_measurements": {"summary": "Barriers for holes were compared with 18 photoemission values from three groups, mostly of simple oxides on GaN. A change of insulator within one group's values was 0.63 eV off, against 1.03 eV for predicting no change, but among the metal oxides alone it was hardly better than predicting no change. Barriers for electrons failed the same check (1.6 eV off, no better than no change), and oxynitrides, the interface's own dipole and the other properties are unchecked.", "properties": {"barrier for holes": {"bar": "missed, with an error in a change of 0.63 eV, where 0.5 was allowed and predicting no change gives 1.03", "least_change_taken_as_resolved": "0.65 eV"}}, "failed": {"barrier for electrons": "an error in a change of 1.63 eV, against a bar of 0.50 and 1.60 for predicting no change"}}, "known_limit": "Against 12 measured cases on GaN and SiC, ten of this method's conduction edges were within about 0.8 eV, as often high as low. MgO's was about 3 eV too low, and that of an oxide of Al and Ti 1.5 eV too high. So a change in the barrier for electrons between insulators was no better than predicting none.", "caveats": ["By our own rule, a cell is partly crystallised if its cations' strongest Bragg peak is over half a perfect crystal's. Glassy ones have 0.15 to 0.4 of it, and some lie between.", "The hybrid's gaps of these glasses can miss those of real films by about 2 eV either way. Silica's is 9.9 eV against a measured 8.9 (Afanas'ev and Stesmans, 2000), and MgO's barriers on GaN are 2.3 eV for holes and 0.1 for electrons, against a measured 1.2 and 2.8 (Supardan and colleagues, 2019)."], "why_null": "On GaN, this method put the conduction edge about 3 eV too low for MgO, and 1.5 eV too high for an oxide of Al and Ti, so it gives no barrier for electrons for insulators like those.", "against_photoemission": "This very pair wasn't compared. In the check's MgO on GaN, the insulator's conduction edge over the channel's valence edge is 2.91 eV below one group's measured value, and the barrier for holes is 1.12 eV above one group's measured value. In the check's Ta₂O₅ on GaN, the insulator's conduction edge over the channel's valence edge is 0.78 eV above one group's measured value, and the barrier for holes is 0.44 eV above one group's measured value. Nitrogen moves the valence edge, and this design may miss by another amount.", "quench_ps": 13.8, "partly_crystallised": false, "strongest_bragg_peak_of_the_cations": 0.492, "barriers_ev": {"electrons": null, "holes": 0.924}, "r2scan_gap_at_one_k_point_ev": 1.348, "largest_force_left_ev_angstrom": 0.038, "structure_from_learned_potential": {"lattice_angstrom": [[9.567, 5.524, 0.0], [-9.567, 5.524, 0.0], [0.0, 0.0, 46.803]], "sites_fractional": [["Ga", 0.9972, 0.5031, 0.5994], ["Ga", 0.1663, 0.8358, 0.5998], ["Ga", 0.0056, 0.0036, 0.6015], ["Ga", 0.1661, 0.3359, 0.5976], ["Ga", 0.3351, 0.6696, 0.597], ["Ga", 0.3366, 0.1748, 0.5981], ["Ga", 0.5058, 0.5065, 0.5978], ["Ga", 0.672, 0.8398, 0.6001], ["Ga", 0.4998, 0.0016, 0.5981], ["Ga", 0.6684, 0.3371, 0.602], ["Ga", 0.8344, 0.67, 0.6016], ["Ga", 0.8356, 0.1712, 0.6003], ["N", 0.1655, 0.6676, 0.5858], ["N", 0.3341, 0.0047, 0.5858], ["N", 0.1667, 0.1699, 0.5849], ["N", 0.3354, 0.5022, 0.5851], ["N", 0.5032, 0.8362, 0.5848], ["N", 0.5058, 0.3393, 0.5856], ["N", 0.6699, 0.6732, 0.5857], ["N", 0.8388, 0.0065, 0.5869], ["N", 0.669, 0.1702, 0.5865], ["N", 0.8326, 0.5024, 0.5862], ["N", 0.9994, 0.8353, 0.5862], ["N", 0.9992, 0.3371, 0.5859], ["Ga", 0.1658, 0.6667, 0.544], ["Ga", 0.3331, 0.0003, 0.5441], ["Ga", 0.1659, 0.1661, 0.5438], ["Ga", 0.3338, 0.5001, 0.5435], ["Ga", 0.5013, 0.834, 0.5436], ["Ga", 0.5015, 0.334, 0.544], ["Ga", 0.6679, 0.668, 0.5442], ["Ga", 0.8346, 0.001, 0.5448], ["Ga", 0.6675, 0.1679, 0.5445], ["Ga", 0.8327, 0.5004, 0.5446], ["Ga", 0.9993, 0.8334, 0.5447], ["Ga", 0.9993, 0.3337, 0.544], ["N", 0.0, 0.5, 0.5303], ["N", 0.1667, 0.8333, 0.5303], ["N", 0.0, 0.0, 0.5303], ["N", 0.1667, 0.3333, 0.5303], ["N", 0.3333, 0.6667, 0.5303], ["N", 0.3333, 0.1667, 0.5303], ["N", 0.5, 0.5, 0.5303], ["N", 0.6667, 0.8333, 0.5303], ["N", 0.5, 0.0, 0.5303], ["N", 0.6667, 0.3333, 0.5303], ["N", 0.8333, 0.6667, 0.5303], ["N", 0.8333, 0.1667, 0.5303], ["Ga", 0.0, 0.5, 0.4885], ["Ga", 0.1667, 0.8333, 0.4885], ["Ga", 0.0, 0.0, 0.4885], ["Ga", 0.1667, 0.3333, 0.4885], ["Ga", 0.3333, 0.6667, 0.4885], ["Ga", 0.3333, 0.1667, 0.4885], ["Ga", 0.5, 0.5, 0.4885], ["Ga", 0.6667, 0.8333, 0.4885], ["Ga", 0.5, 0.0, 0.4885], ["Ga", 0.6667, 0.3333, 0.4885], ["Ga", 0.8333, 0.6667, 0.4885], ["Ga", 0.8333, 0.1667, 0.4885], ["N", 0.1667, 0.6667, 0.4748], ["N", 0.3333, 1.0, 0.4748], ["N", 0.1667, 0.1667, 0.4748], ["N", 0.3333, 0.5, 0.4748], ["N", 0.5, 0.8333, 0.4748], ["N", 0.5, 0.3333, 0.4748], ["N", 0.6667, 0.6667, 0.4748], ["N", 0.8333, 1.0, 0.4748], ["N", 0.6667, 0.1667, 0.4748], ["N", 0.8333, 0.5, 0.4748], ["N", 0.0, 0.8333, 0.4748], ["N", 1.0, 0.3333, 0.4748], ["Ga", 0.1667, 0.6667, 0.433], ["Ga", 0.3333, 1.0, 0.433], ["Ga", 0.1667, 0.1667, 0.433], ["Ga", 0.3333, 0.5, 0.433], ["Ga", 0.5, 0.8333, 0.433], ["Ga", 0.5, 0.3333, 0.433], ["Ga", 0.6667, 0.6667, 0.433], ["Ga", 0.8333, 1.0, 0.433], ["Ga", 0.6667, 0.1667, 0.433], ["Ga", 0.8333, 0.5, 0.433], ["Ga", 0.0, 0.8333, 0.433], ["Ga", 1.0, 0.3333, 0.433], ["N", 0.0, 0.5, 0.4193], ["N", 0.1667, 0.8333, 0.4193], ["N", 0.0, 0.0, 0.4193], ["N", 0.1667, 0.3333, 0.4193], ["N", 0.3333, 0.6667, 0.4193], ["N", 0.3333, 0.1667, 0.4193], ["N", 0.5, 0.5, 0.4193], ["N", 0.6667, 0.8333, 0.4193], ["N", 0.5, 0.0, 0.4193], ["N", 0.6667, 0.3333, 0.4193], ["N", 0.8333, 0.6667, 0.4193], ["N", 0.8333, 0.1667, 0.4193], ["Ga", 0.0, 0.5, 0.3775], ["Ga", 0.1667, 0.8333, 0.3775], ["Ga", 0.0, 0.0, 0.3775], ["Ga", 0.1667, 0.3333, 0.3775], ["Ga", 0.3333, 0.6667, 0.3775], ["Ga", 0.3333, 0.1667, 0.3775], ["Ga", 0.5, 0.5, 0.3775], ["Ga", 0.6667, 0.8333, 0.3775], ["Ga", 0.5, 0.0, 0.3775], ["Ga", 0.6667, 0.3333, 0.3775], ["Ga", 0.8333, 0.6667, 0.3775], ["Ga", 0.8333, 0.1667, 0.3775], ["N", 0.1667, 0.6667, 0.3638], ["N", 0.3333, 1.0, 0.3638], ["N", 0.1667, 0.1667, 0.3638], ["N", 0.3333, 0.5, 0.3638], ["N", 0.5, 0.8333, 0.3638], ["N", 0.5, 0.3333, 0.3638], ["N", 0.6667, 0.6667, 0.3638], ["N", 0.8333, 1.0, 0.3638], ["N", 0.6667, 0.1667, 0.3638], ["N", 0.8333, 0.5, 0.3638], ["N", 0.0, 0.8333, 0.3638], ["N", 1.0, 0.3333, 0.3638], ["H", 0.3333, 1.0, 0.342], ["H", 0.1667, 0.1667, 0.342], ["H", 0.3333, 0.5, 0.342], ["H", 0.5, 0.8333, 0.342], ["H", 0.6667, 0.6667, 0.342], ["H", 0.6667, 0.1667, 0.342], ["H", 0.8333, 0.5, 0.342], ["H", 0.0, 0.8333, 0.342], ["H", 1.0, 0.3333, 0.342], ["Ga", 0.997, 0.4946, 0.0], ["Ga", 0.1553, 0.8258, 0.0003], ["Ga", 0.994, 0.9961, 0.9984], ["Ga", 0.1635, 0.3275, 0.0014], ["Ga", 0.3261, 0.6601, 0.0001], ["Ga", 0.3256, 0.1615, 0.996], ["Ga", 0.4948, 0.4953, 0.9975], ["Ga", 0.6581, 0.8286, 0.0003], ["Ga", 0.4907, 0.9947, 0.0018], ["Ga", 0.6601, 0.3286, 0.0005], ["Ga", 0.8259, 0.6623, 0.9995], ["Ga", 0.8302, 0.1616, 0.0004], ["N", 0.1618, 0.6623, 0.0141], ["N", 0.325, 0.9949, 0.0133], ["N", 0.1631, 0.1617, 0.014], ["N", 0.3305, 0.4964, 0.014], ["N", 0.4921, 0.8292, 0.0138], ["N", 0.4947, 0.3289, 0.0126], ["N", 0.6593, 0.6622, 0.0132], ["N", 0.8244, 0.995, 0.0139], ["N", 0.6618, 0.1624, 0.013], ["N", 0.8272, 0.4944, 0.0132], ["N", 0.9911, 0.8272, 0.0141], ["N", 0.9951, 0.327, 0.0136], ["Ga", 0.1665, 0.6666, 0.0555], ["Ga", 0.3315, 0.0001, 0.055], ["Ga", 0.1667, 0.1655, 0.055], ["Ga", 0.3337, 0.4997, 0.0554], ["Ga", 0.4991, 0.8325, 0.0556], ["Ga", 0.4984, 0.3326, 0.0546], ["Ga", 0.6657, 0.6657, 0.055], ["Ga", 0.8329, 0.9993, 0.0553], ["Ga", 0.6665, 0.1665, 0.0555], ["Ga", 0.8328, 0.4998, 0.0551], ["Ga", 0.9988, 0.8329, 0.0553], ["Ga", 0.9998, 0.3327, 0.0555], ["N", 0.0, 0.5, 0.0692], ["N", 0.1667, 0.8333, 0.0692], ["N", 0.0, 0.0, 0.0692], ["N", 0.1667, 0.3333, 0.0692], ["N", 0.3333, 0.6667, 0.0692], ["N", 0.3333, 0.1667, 0.0692], ["N", 0.5, 0.5, 0.0692], ["N", 0.6667, 0.8333, 0.0692], ["N", 0.5, 0.0, 0.0692], ["N", 0.6667, 0.3333, 0.0692], ["N", 0.8333, 0.6667, 0.0692], ["N", 0.8333, 0.1667, 0.0692], ["Ga", 0.0, 0.5, 0.111], ["Ga", 0.1667, 0.8333, 0.111], ["Ga", 0.0, 0.0, 0.111], ["Ga", 0.1667, 0.3333, 0.111], ["Ga", 0.3333, 0.6667, 0.111], ["Ga", 0.3333, 0.1667, 0.111], ["Ga", 0.5, 0.5, 0.111], ["Ga", 0.6667, 0.8333, 0.111], ["Ga", 0.5, 0.0, 0.111], ["Ga", 0.6667, 0.3333, 0.111], ["Ga", 0.8333, 0.6667, 0.111], ["Ga", 0.8333, 0.1667, 0.111], ["N", 0.1667, 0.6667, 0.1247], ["N", 0.3333, 1.0, 0.1247], ["N", 0.1667, 0.1667, 0.1247], ["N", 0.3333, 0.5, 0.1247], ["N", 0.5, 0.8333, 0.1247], ["N", 0.5, 0.3333, 0.1247], ["N", 0.6667, 0.6667, 0.1247], ["N", 0.8333, 1.0, 0.1247], ["N", 0.6667, 0.1667, 0.1247], ["N", 0.8333, 0.5, 0.1247], ["N", 0.0, 0.8333, 0.1247], ["N", 1.0, 0.3333, 0.1247], ["Ga", 0.1667, 0.6667, 0.1665], ["Ga", 0.3333, 1.0, 0.1665], ["Ga", 0.1667, 0.1667, 0.1665], ["Ga", 0.3333, 0.5, 0.1665], ["Ga", 0.5, 0.8333, 0.1665], ["Ga", 0.5, 0.3333, 0.1665], ["Ga", 0.6667, 0.6667, 0.1665], ["Ga", 0.8333, 1.0, 0.1665], ["Ga", 0.6667, 0.1667, 0.1665], ["Ga", 0.8333, 0.5, 0.1665], ["Ga", 0.0, 0.8333, 0.1665], ["Ga", 1.0, 0.3333, 0.1665], ["N", 0.0, 0.5, 0.1802], ["N", 0.1667, 0.8333, 0.1802], ["N", 0.0, 0.0, 0.1802], ["N", 0.1667, 0.3333, 0.1802], ["N", 0.3333, 0.6667, 0.1802], ["N", 0.3333, 0.1667, 0.1802], ["N", 0.5, 0.5, 0.1802], ["N", 0.6667, 0.8333, 0.1802], ["N", 0.5, 0.0, 0.1802], ["N", 0.6667, 0.3333, 0.1802], ["N", 0.8333, 0.6667, 0.1802], ["N", 0.8333, 0.1667, 0.1802], ["Ga", 0.0, 0.5, 0.222], ["Ga", 0.1667, 0.8333, 0.222], ["Ga", 0.0, 0.0, 0.222], ["Ga", 0.1667, 0.3333, 0.222], ["Ga", 0.3333, 0.6667, 0.222], ["Ga", 0.3333, 0.1667, 0.222], ["Ga", 0.5, 0.5, 0.222], ["Ga", 0.6667, 0.8333, 0.222], ["Ga", 0.5, 0.0, 0.222], ["Ga", 0.6667, 0.3333, 0.222], ["Ga", 0.8333, 0.6667, 0.222], ["Ga", 0.8333, 0.1667, 0.222], ["N", 0.1667, 0.6667, 0.2356], ["N", 0.3333, 1.0, 0.2356], ["N", 0.1667, 0.1667, 0.2356], ["N", 0.3333, 0.5, 0.2356], ["N", 0.5, 0.8333, 0.2356], ["N", 0.5, 0.3333, 0.2356], ["N", 0.6667, 0.6667, 0.2356], ["N", 0.8333, 1.0, 0.2356], ["N", 0.6667, 0.1667, 0.2356], ["N", 0.8333, 0.5, 0.2356], ["N", 0.0, 0.8333, 0.2356], ["N", 1.0, 0.3333, 0.2356], ["H", 0.3333, 1.0, 0.2574], ["H", 0.1667, 0.1667, 0.2574], ["H", 0.3333, 0.5, 0.2574], ["H", 0.5, 0.8333, 0.2574], ["H", 0.6667, 0.6667, 0.2574], ["H", 0.6667, 0.1667, 0.2574], ["H", 0.8333, 0.5, 0.2574], ["H", 0.0, 0.8333, 0.2574], ["H", 1.0, 0.3333, 0.2574], ["N", 0.4184, 0.9075, 0.853], ["O", 0.6031, 0.1306, 0.7302], ["Mg", 0.1959, 0.0091, 0.6542], ["O", 0.3152, 0.3298, 0.8519], ["Mg", 0.148, 0.1559, 0.9444], ["Mg", 0.9716, 0.8222, 0.9419], ["N", 0.7951, 0.6017, 0.8545], ["O", 0.2228, 0.0663, 0.848], ["N", 0.5397, 0.3456, 0.7305], ["O", 0.8526, 0.1901, 0.6422], ["Mg", 0.84, 0.9118, 0.7733], ["Ta", 0.3005, 0.1924, 0.882], ["N", 0.1749, 0.8676, 0.7918], ["Mg", 0.2997, 0.9752, 0.9428], ["Ta", 0.5059, 0.8281, 0.6569], ["O", 0.5647, 0.4734, 0.7855], ["Mg", 0.9553, 0.7066, 0.7762], ["Ta", 0.6526, 0.141, 0.9391], ["O", 0.2802, 0.5747, 0.8575], ["Mg", 0.4886, 0.3215, 0.9399], ["Ta", 0.4738, 0.7966, 0.9321], ["Ta", 0.3327, 0.3548, 0.6547], ["Ta", 0.2807, 0.7903, 0.7734], ["N", 0.3173, 0.6778, 0.7983], ["N", 0.491, 0.4925, 0.9565], ["Ta", 0.2504, 0.8703, 0.8842], ["O", 0.7266, 0.9868, 0.7492], ["N", 0.5035, 0.6966, 0.6894], ["O", 0.9532, 0.4219, 0.8628], ["Mg", 0.4142, 0.5136, 0.8779], ["Mg", 0.8809, 0.018, 0.662], ["O", 0.7261, 0.0963, 0.8632], ["O", 0.7945, 0.5523, 0.7473], ["Ta", 0.3256, 0.4897, 0.9403], ["N", 0.3274, 0.2051, 0.6377], ["O", 0.9946, 0.2149, 0.6893], ["O", 0.9867, 0.865, 0.7492], ["Mg", 0.3356, 0.0096, 0.8216], ["Ta", 0.5928, 0.5307, 0.7488], ["O", 0.714, 0.7361, 0.7419], ["N", 0.1442, 0.5263, 0.6888], ["Mg", 0.8098, 0.9678, 0.9406], ["N", 0.3241, 0.65, 0.9588], ["Mg", 0.6636, 0.668, 0.6601], ["O", 0.6623, 0.3147, 0.9574], ["O", 0.187, 0.1588, 0.7384], ["O", 0.8064, 0.6456, 0.6396], ["O", 0.0389, 0.2199, 0.8424], ["O", 0.4342, 0.5558, 0.7413], ["O", 0.6306, 0.9814, 0.9171], ["O", 0.8216, 0.7521, 0.7985], ["O", 0.8219, 0.8273, 0.9156], ["O", 0.099, 0.66, 0.7543], ["O", 0.9937, 0.4999, 0.6405], ["Ta", 0.8647, 0.7403, 0.715], ["Ta", 0.7506, 0.7278, 0.8362], ["Mg", 0.6687, 0.8622, 0.7159], ["O", 0.0258, 0.0128, 0.6404], ["Ta", 0.5547, 0.1024, 0.8689], ["O", 0.4885, 0.0027, 0.9596], ["Ta", 0.3412, 0.642, 0.7119], ["O", 0.9988, 0.6817, 0.7036], ["Mg", 0.1135, 0.3951, 0.8692], ["O", 0.6753, 0.3269, 0.6409], ["O", 0.8048, 0.1505, 0.9585], ["O", 0.3292, 0.8013, 0.6858], ["N", 0.8331, 0.394, 0.6991], ["O", 0.9081, 0.3819, 0.7495], ["Mg", 0.8046, 0.4969, 0.6623], ["O", 0.3228, 0.022, 0.7422], ["N", 0.3075, 0.8016, 0.9143], ["Ta", 0.9425, 0.5778, 0.8714], ["N", 0.7647, 0.0454, 0.8037], ["N", 0.3674, 0.0787, 0.6892], ["O", 0.1158, 0.7254, 0.8581], ["N", 0.3248, 0.1558, 0.9561], ["Mg", 0.6642, 0.6742, 0.9376], ["O", 0.5366, 0.1947, 0.8379], ["Ta", 0.1749, 0.0227, 0.7711], ["O", 0.8497, 0.8814, 0.6952], ["Ta", 0.3591, 0.1954, 0.7186], ["O", 0.1317, 0.133, 0.9004], ["N", 0.1686, 0.359, 0.6395], ["O", 0.1783, 0.3365, 0.9614], ["Ta", 0.0248, 0.3569, 0.6622], ["N", 0.3905, 0.803, 0.7371], ["O", 0.5971, 0.9852, 0.6883], ["Mg", 0.9695, 0.9318, 0.8887], ["O", 0.5151, 0.9938, 0.6376], ["N", 0.5576, 0.6943, 0.8393], ["O", 0.1047, 0.8792, 0.9036], ["O", 0.0469, 0.0594, 0.7935], ["O", 0.4669, 0.965, 0.7871], ["N", 0.8623, 0.9151, 0.8517], ["Ta", 0.2008, 0.2138, 0.8191], ["N", 0.9806, 0.9951, 0.9597], ["Mg", 0.1703, 0.6843, 0.6573], ["Ta", 0.8493, 0.0724, 0.84], ["Ta", 0.655, 0.0686, 0.7754], ["O", 0.3429, 0.692, 0.6366], ["O", 0.6639, 0.227, 0.9033], ["O", 0.3067, 0.3155, 0.6953], ["Ta", 0.0199, 0.5253, 0.7213], ["O", 0.1696, 0.8377, 0.6386], ["O", 0.949, 0.5869, 0.9112], ["O", 0.1794, 0.4772, 0.7372], ["O", 0.4945, 0.509, 0.6389], ["Mg", 0.5417, 0.2942, 0.8005], ["N", 0.4842, 0.6603, 0.9119], ["O", 0.9944, 0.4941, 0.9615], ["Ta", 0.4032, 0.7248, 0.8367], ["O", 0.8113, 0.6463, 0.9596], ["N", 0.6725, 0.8463, 0.641], ["O", 0.7169, 0.594, 0.6947], ["Mg", 0.1392, 0.6533, 0.9414], ["O", 0.675, 0.253, 0.7782], ["O", 0.2307, 0.3588, 0.7969], ["N", 0.3888, 0.0761, 0.8925], ["O", 0.4446, 0.3569, 0.8997], ["O", 0.2307, 0.4249, 0.9045], ["N", 0.3227, 0.1639, 0.795], ["Mg", 0.1313, 0.2869, 0.7203], ["Ta", 0.7265, 0.3356, 0.7341], ["Mg", 0.6622, 0.161, 0.6572], ["O", 0.6333, 0.8227, 0.9603], ["Mg", 0.2925, 0.5135, 0.7731], ["O", 0.1395, 0.8134, 0.9607], ["Ta", 0.4346, 0.9714, 0.7103], ["Mg", 0.8375, 0.4944, 0.9454]]}, "structure_after_r2scan": {"lattice_angstrom": [[9.567, 5.524, 0.0], [-9.567, 5.524, 0.0], [0.0, 0.0, 46.803]], "sites_fractional": [["Ga", 0.0006, 0.5038, 0.5996], ["Ga", 0.1692, 0.8363, 0.6001], ["Ga", 0.0085, 0.004, 0.6015], ["Ga", 0.1695, 0.3368, 0.598], ["Ga", 0.3384, 0.6705, 0.5973], ["Ga", 0.3396, 0.1758, 0.5983], ["Ga", 0.5089, 0.507, 0.5976], ["Ga", 0.6752, 0.8399, 0.6], ["Ga", 0.5032, 0.002, 0.5985], ["Ga", 0.6719, 0.3377, 0.602], ["Ga", 0.8375, 0.6699, 0.6011], ["Ga", 0.8389, 0.172, 0.6006], ["N", 0.169, 0.6686, 0.586], ["N", 0.3374, 0.0054, 0.5862], ["N", 0.1697, 0.1711, 0.585], ["N", 0.3383, 0.5031, 0.5853], ["N", 0.5061, 0.8371, 0.5849], ["N", 0.509, 0.34, 0.5856], ["N", 0.6727, 0.6734, 0.5856], ["N", 0.8418, 0.0075, 0.587], ["N", 0.672, 0.1705, 0.5867], ["N", 0.8359, 0.5024, 0.5861], ["N", 0.003, 0.8362, 0.5863], ["N", 0.0026, 0.3377, 0.5861], ["Ga", 0.1662, 0.6669, 0.5441], ["Ga", 0.3336, 0.0004, 0.5442], ["Ga", 0.1662, 0.1664, 0.5439], ["Ga", 0.334, 0.5002, 0.5436], ["Ga", 0.5016, 0.8342, 0.5437], ["Ga", 0.5019, 0.3341, 0.544], ["Ga", 0.6682, 0.6681, 0.5441], ["Ga", 0.835, 0.0013, 0.5448], ["Ga", 0.6679, 0.1679, 0.5446], ["Ga", 0.8331, 0.5003, 0.5446], ["Ga", 0.9999, 0.8336, 0.5447], ["Ga", 0.9998, 0.3338, 0.5441], ["N", 0.0, 0.5, 0.5303], ["N", 0.1667, 0.8333, 0.5303], ["N", 0.0, 0.0, 0.5303], ["N", 0.1667, 0.3333, 0.5303], ["N", 0.3333, 0.6667, 0.5303], ["N", 0.3333, 0.1667, 0.5303], ["N", 0.5, 0.5, 0.5303], ["N", 0.6667, 0.8333, 0.5303], ["N", 0.5, 0.0, 0.5303], ["N", 0.6667, 0.3333, 0.5303], ["N", 0.8333, 0.6667, 0.5303], ["N", 0.8333, 0.1667, 0.5303], ["Ga", 0.0, 0.5, 0.4885], ["Ga", 0.1667, 0.8333, 0.4885], ["Ga", 0.0, 0.0, 0.4885], ["Ga", 0.1667, 0.3333, 0.4885], ["Ga", 0.3333, 0.6667, 0.4885], ["Ga", 0.3333, 0.1667, 0.4885], ["Ga", 0.5, 0.5, 0.4885], ["Ga", 0.6667, 0.8333, 0.4885], ["Ga", 0.5, 0.0, 0.4885], ["Ga", 0.6667, 0.3333, 0.4885], ["Ga", 0.8333, 0.6667, 0.4885], ["Ga", 0.8333, 0.1667, 0.4885], ["N", 0.1667, 0.6667, 0.4748], ["N", 0.3333, 1.0, 0.4748], ["N", 0.1667, 0.1667, 0.4748], ["N", 0.3333, 0.5, 0.4748], ["N", 0.5, 0.8333, 0.4748], ["N", 0.5, 0.3333, 0.4748], ["N", 0.6667, 0.6667, 0.4748], ["N", 0.8333, 1.0, 0.4748], ["N", 0.6667, 0.1667, 0.4748], ["N", 0.8333, 0.5, 0.4748], ["N", 0.0, 0.8333, 0.4748], ["N", 1.0, 0.3333, 0.4748], ["Ga", 0.1667, 0.6667, 0.433], ["Ga", 0.3333, 1.0, 0.433], ["Ga", 0.1667, 0.1667, 0.433], ["Ga", 0.3333, 0.5, 0.433], ["Ga", 0.5, 0.8333, 0.433], ["Ga", 0.5, 0.3333, 0.433], ["Ga", 0.6667, 0.6667, 0.433], ["Ga", 0.8333, 1.0, 0.433], ["Ga", 0.6667, 0.1667, 0.433], ["Ga", 0.8333, 0.5, 0.433], ["Ga", 0.0, 0.8333, 0.433], ["Ga", 1.0, 0.3333, 0.433], ["N", 0.0, 0.5, 0.4193], ["N", 0.1667, 0.8333, 0.4193], ["N", 0.0, 0.0, 0.4193], ["N", 0.1667, 0.3333, 0.4193], ["N", 0.3333, 0.6667, 0.4193], ["N", 0.3333, 0.1667, 0.4193], ["N", 0.5, 0.5, 0.4193], ["N", 0.6667, 0.8333, 0.4193], ["N", 0.5, 0.0, 0.4193], ["N", 0.6667, 0.3333, 0.4193], ["N", 0.8333, 0.6667, 0.4193], ["N", 0.8333, 0.1667, 0.4193], ["Ga", 0.0, 0.5, 0.3775], ["Ga", 0.1667, 0.8333, 0.3775], ["Ga", 0.0, 0.0, 0.3775], ["Ga", 0.1667, 0.3333, 0.3775], ["Ga", 0.3333, 0.6667, 0.3775], ["Ga", 0.3333, 0.1667, 0.3775], ["Ga", 0.5, 0.5, 0.3775], ["Ga", 0.6667, 0.8333, 0.3775], ["Ga", 0.5, 0.0, 0.3775], ["Ga", 0.6667, 0.3333, 0.3775], ["Ga", 0.8333, 0.6667, 0.3775], ["Ga", 0.8333, 0.1667, 0.3775], ["N", 0.1667, 0.6667, 0.3638], ["N", 0.3333, 1.0, 0.3638], ["N", 0.1667, 0.1667, 0.3638], ["N", 0.3333, 0.5, 0.3638], ["N", 0.5, 0.8333, 0.3638], ["N", 0.5, 0.3333, 0.3638], ["N", 0.6667, 0.6667, 0.3638], ["N", 0.8333, 1.0, 0.3638], ["N", 0.6667, 0.1667, 0.3638], ["N", 0.8333, 0.5, 0.3638], ["N", 0.0, 0.8333, 0.3638], ["N", 1.0, 0.3333, 0.3638], ["H", 0.3333, 1.0, 0.342], ["H", 0.1667, 0.1667, 0.342], ["H", 0.3333, 0.5, 0.342], ["H", 0.5, 0.8333, 0.342], ["H", 0.6667, 0.6667, 0.342], ["H", 0.6667, 0.1667, 0.342], ["H", 0.8333, 0.5, 0.342], ["H", 0.0, 0.8333, 0.342], ["H", 1.0, 0.3333, 0.342], ["Ga", 0.9984, 0.4954, 0.0002], ["Ga", 0.1575, 0.8265, 0.0004], ["Ga", 0.9968, 0.9974, 0.9986], ["Ga", 0.1652, 0.3285, 0.0015], ["Ga", 0.328, 0.6604, 0.0002], ["Ga", 0.3273, 0.1617, 0.9962], ["Ga", 0.4966, 0.4961, 0.9981], ["Ga", 0.6598, 0.8299, 0.0002], ["Ga", 0.4917, 0.9954, 0.0017], ["Ga", 0.6618, 0.3292, 0.0007], ["Ga", 0.8278, 0.6631, 0.9996], ["Ga", 0.8313, 0.1619, 0.0003], ["N", 0.1637, 0.6625, 0.0141], ["N", 0.3266, 0.9954, 0.0134], ["N", 0.1653, 0.1633, 0.0141], ["N", 0.332, 0.4971, 0.0141], ["N", 0.4938, 0.8299, 0.0136], ["N", 0.4965, 0.3294, 0.0128], ["N", 0.6616, 0.6641, 0.0131], ["N", 0.8261, 0.9958, 0.0137], ["N", 0.6634, 0.1628, 0.013], ["N", 0.8288, 0.4953, 0.0132], ["N", 0.9931, 0.8277, 0.0141], ["N", 0.9961, 0.3273, 0.0134], ["Ga", 0.1667, 0.6667, 0.0555], ["Ga", 0.3317, 0.0001, 0.0551], ["Ga", 0.167, 0.1658, 0.0551], ["Ga", 0.3338, 0.4997, 0.0554], ["Ga", 0.4992, 0.8326, 0.0555], ["Ga", 0.4985, 0.3326, 0.0547], ["Ga", 0.6659, 0.666, 0.055], ["Ga", 0.833, 0.9994, 0.0552], ["Ga", 0.6667, 0.1665, 0.0555], ["Ga", 0.8329, 0.5, 0.0552], ["Ga", 0.999, 0.8329, 0.0552], ["Ga", 0.9999, 0.3326, 0.0555], ["N", 0.0, 0.5, 0.0692], ["N", 0.1667, 0.8333, 0.0692], ["N", 0.0, 0.0, 0.0692], ["N", 0.1667, 0.3333, 0.0692], ["N", 0.3333, 0.6667, 0.0692], ["N", 0.3333, 0.1667, 0.0692], ["N", 0.5, 0.5, 0.0692], ["N", 0.6667, 0.8333, 0.0692], ["N", 0.5, 0.0, 0.0692], ["N", 0.6667, 0.3333, 0.0692], ["N", 0.8333, 0.6667, 0.0692], ["N", 0.8333, 0.1667, 0.0692], ["Ga", 0.0, 0.5, 0.111], ["Ga", 0.1667, 0.8333, 0.111], ["Ga", 0.0, 0.0, 0.111], ["Ga", 0.1667, 0.3333, 0.111], ["Ga", 0.3333, 0.6667, 0.111], ["Ga", 0.3333, 0.1667, 0.111], ["Ga", 0.5, 0.5, 0.111], ["Ga", 0.6667, 0.8333, 0.111], ["Ga", 0.5, 0.0, 0.111], ["Ga", 0.6667, 0.3333, 0.111], ["Ga", 0.8333, 0.6667, 0.111], ["Ga", 0.8333, 0.1667, 0.111], ["N", 0.1667, 0.6667, 0.1247], ["N", 0.3333, 1.0, 0.1247], ["N", 0.1667, 0.1667, 0.1247], ["N", 0.3333, 0.5, 0.1247], ["N", 0.5, 0.8333, 0.1247], ["N", 0.5, 0.3333, 0.1247], ["N", 0.6667, 0.6667, 0.1247], ["N", 0.8333, 1.0, 0.1247], ["N", 0.6667, 0.1667, 0.1247], ["N", 0.8333, 0.5, 0.1247], ["N", 0.0, 0.8333, 0.1247], ["N", 1.0, 0.3333, 0.1247], ["Ga", 0.1667, 0.6667, 0.1665], ["Ga", 0.3333, 1.0, 0.1665], ["Ga", 0.1667, 0.1667, 0.1665], ["Ga", 0.3333, 0.5, 0.1665], ["Ga", 0.5, 0.8333, 0.1665], ["Ga", 0.5, 0.3333, 0.1665], ["Ga", 0.6667, 0.6667, 0.1665], ["Ga", 0.8333, 1.0, 0.1665], ["Ga", 0.6667, 0.1667, 0.1665], ["Ga", 0.8333, 0.5, 0.1665], ["Ga", 0.0, 0.8333, 0.1665], ["Ga", 1.0, 0.3333, 0.1665], ["N", 0.0, 0.5, 0.1802], ["N", 0.1667, 0.8333, 0.1802], ["N", 0.0, 0.0, 0.1802], ["N", 0.1667, 0.3333, 0.1802], ["N", 0.3333, 0.6667, 0.1802], ["N", 0.3333, 0.1667, 0.1802], ["N", 0.5, 0.5, 0.1802], ["N", 0.6667, 0.8333, 0.1802], ["N", 0.5, 0.0, 0.1802], ["N", 0.6667, 0.3333, 0.1802], ["N", 0.8333, 0.6667, 0.1802], ["N", 0.8333, 0.1667, 0.1802], ["Ga", 0.0, 0.5, 0.222], ["Ga", 0.1667, 0.8333, 0.222], ["Ga", 0.0, 0.0, 0.222], ["Ga", 0.1667, 0.3333, 0.222], ["Ga", 0.3333, 0.6667, 0.222], ["Ga", 0.3333, 0.1667, 0.222], ["Ga", 0.5, 0.5, 0.222], ["Ga", 0.6667, 0.8333, 0.222], ["Ga", 0.5, 0.0, 0.222], ["Ga", 0.6667, 0.3333, 0.222], ["Ga", 0.8333, 0.6667, 0.222], ["Ga", 0.8333, 0.1667, 0.222], ["N", 0.1667, 0.6667, 0.2356], ["N", 0.3333, 1.0, 0.2356], ["N", 0.1667, 0.1667, 0.2356], ["N", 0.3333, 0.5, 0.2356], ["N", 0.5, 0.8333, 0.2356], ["N", 0.5, 0.3333, 0.2356], ["N", 0.6667, 0.6667, 0.2356], ["N", 0.8333, 1.0, 0.2356], ["N", 0.6667, 0.1667, 0.2356], ["N", 0.8333, 0.5, 0.2356], ["N", 0.0, 0.8333, 0.2356], ["N", 1.0, 0.3333, 0.2356], ["H", 0.3333, 1.0, 0.2574], ["H", 0.1667, 0.1667, 0.2574], ["H", 0.3333, 0.5, 0.2574], ["H", 0.5, 0.8333, 0.2574], ["H", 0.6667, 0.6667, 0.2574], ["H", 0.6667, 0.1667, 0.2574], ["H", 0.8333, 0.5, 0.2574], ["H", 0.0, 0.8333, 0.2574], ["H", 1.0, 0.3333, 0.2574], ["N", 0.4258, 0.9036, 0.8541], ["O", 0.6187, 0.1346, 0.7306], ["Mg", 0.2007, 0.0106, 0.6544], ["O", 0.3322, 0.3282, 0.8523], ["Mg", 0.1528, 0.1574, 0.9444], ["Mg", 0.9773, 0.8225, 0.9421], ["N", 0.799, 0.5968, 0.8536], ["O", 0.2357, 0.0653, 0.8487], ["N", 0.5544, 0.3505, 0.7323], ["O", 0.8593, 0.1913, 0.6427], ["Mg", 0.8566, 0.918, 0.7737], ["Ta", 0.3113, 0.1887, 0.883], ["N", 0.1897, 0.8698, 0.7921], ["Mg", 0.3012, 0.9751, 0.9421], ["Ta", 0.5151, 0.8297, 0.657], ["O", 0.5839, 0.4768, 0.788], ["Mg", 0.9726, 0.7119, 0.776], ["Ta", 0.6525, 0.1412, 0.9391], ["O", 0.2888, 0.5703, 0.8572], ["Mg", 0.4929, 0.3237, 0.941], ["Ta", 0.4746, 0.7943, 0.9319], ["Ta", 0.3417, 0.3575, 0.655], ["Ta", 0.2971, 0.7944, 0.7737], ["N", 0.3279, 0.6794, 0.7985], ["N", 0.4951, 0.4948, 0.9571], ["Ta", 0.2566, 0.8667, 0.8841], ["O", 0.7426, 0.9907, 0.7493], ["N", 0.5137, 0.6972, 0.6897], ["O", 0.9593, 0.4194, 0.8625], ["Mg", 0.4215, 0.5102, 0.8779], ["Mg", 0.8896, 0.0229, 0.6626], ["O", 0.7413, 0.0934, 0.8642], ["O", 0.8091, 0.5576, 0.7476], ["Ta", 0.3308, 0.4893, 0.9401], ["N", 0.3323, 0.2063, 0.638], ["O", 0.0073, 0.2211, 0.6898], ["O", 0.002, 0.8695, 0.7493], ["Mg", 0.3518, 0.0114, 0.8223], ["Ta", 0.6086, 0.5337, 0.7513], ["O", 0.7276, 0.7382, 0.7418], ["N", 0.1542, 0.5293, 0.6888], ["Mg", 0.8175, 0.9701, 0.941], ["N", 0.3268, 0.648, 0.9589], ["Mg", 0.673, 0.6695, 0.6602], ["O", 0.6637, 0.3141, 0.9579], ["O", 0.204, 0.1634, 0.7389], ["O", 0.8135, 0.6468, 0.6391], ["O", 0.0527, 0.2181, 0.8431], ["O", 0.4517, 0.5603, 0.7433], ["O", 0.6144, 0.9821, 0.9147], ["O", 0.8338, 0.7545, 0.7979], ["O", 0.8276, 0.8301, 0.9158], ["O", 0.1178, 0.6642, 0.7539], ["O", 0.0019, 0.5019, 0.6405], ["Ta", 0.8761, 0.7451, 0.7151], ["Ta", 0.7587, 0.7258, 0.8352], ["Mg", 0.6789, 0.8641, 0.7166], ["O", 0.0306, 0.0137, 0.6404], ["Ta", 0.5677, 0.0969, 0.8708], ["O", 0.4894, 0.0016, 0.96], ["Ta", 0.3547, 0.6459, 0.7128], ["O", 0.0126, 0.6876, 0.7042], ["Mg", 0.1208, 0.3938, 0.8692], ["O", 0.6831, 0.3284, 0.641], ["O", 0.803, 0.1454, 0.958], ["O", 0.339, 0.8037, 0.687], ["N", 0.8455, 0.3984, 0.6993], ["O", 0.9228, 0.3892, 0.7498], ["Mg", 0.8123, 0.4998, 0.6623], ["O", 0.3389, 0.0263, 0.7424], ["N", 0.3071, 0.7953, 0.9144], ["Ta", 0.9457, 0.5735, 0.871], ["N", 0.7768, 0.0414, 0.8038], ["N", 0.3857, 0.0861, 0.6894], ["O", 0.1191, 0.7213, 0.8583], ["N", 0.3282, 0.1561, 0.9563], ["Mg", 0.6687, 0.6764, 0.9378], ["O", 0.5503, 0.1896, 0.8395], ["Ta", 0.1907, 0.0261, 0.7718], ["O", 0.8608, 0.8867, 0.6954], ["Ta", 0.3753, 0.2001, 0.7192], ["O", 0.141, 0.1328, 0.9006], ["N", 0.1771, 0.3609, 0.6398], ["O", 0.1832, 0.3384, 0.9616], ["Ta", 0.0337, 0.36, 0.6625], ["N", 0.4117, 0.8086, 0.7378], ["O", 0.6085, 0.9848, 0.6887], ["Mg", 0.978, 0.9324, 0.8889], ["O", 0.5235, 0.9949, 0.638], ["N", 0.5666, 0.6938, 0.8393], ["O", 0.1133, 0.8805, 0.904], ["O", 0.0635, 0.0615, 0.7942], ["O", 0.4812, 0.9679, 0.7882], ["N", 0.8723, 0.9118, 0.8515], ["Ta", 0.2181, 0.217, 0.8197], ["N", 0.987, 0.9957, 0.9599], ["Mg", 0.1797, 0.6879, 0.658], ["Ta", 0.8629, 0.0713, 0.8401], ["Ta", 0.6692, 0.0697, 0.7756], ["O", 0.3505, 0.6952, 0.6369], ["O", 0.677, 0.2338, 0.9035], ["O", 0.3208, 0.3176, 0.6955], ["Ta", 0.0324, 0.5299, 0.721], ["O", 0.1774, 0.8402, 0.639], ["O", 0.9488, 0.5854, 0.9107], ["O", 0.1967, 0.4784, 0.7369], ["O", 0.5015, 0.5108, 0.6387], ["Mg", 0.5608, 0.2961, 0.8025], ["N", 0.4864, 0.6586, 0.912], ["O", 0.9955, 0.4943, 0.9616], ["Ta", 0.4117, 0.7233, 0.8371], ["O", 0.8151, 0.6473, 0.9597], ["N", 0.6797, 0.8466, 0.641], ["O", 0.7342, 0.5987, 0.6938], ["Mg", 0.143, 0.6525, 0.9417], ["O", 0.6919, 0.2543, 0.7789], ["O", 0.2448, 0.3617, 0.798], ["N", 0.3991, 0.0727, 0.894], ["O", 0.4515, 0.3562, 0.9008], ["O", 0.2358, 0.4217, 0.9043], ["N", 0.3393, 0.1664, 0.7957], ["Mg", 0.1473, 0.2895, 0.7204], ["Ta", 0.7402, 0.3385, 0.7346], ["Mg", 0.6687, 0.1629, 0.6577], ["O", 0.638, 0.8275, 0.9598], ["Mg", 0.3048, 0.5147, 0.7737], ["O", 0.1434, 0.813, 0.961], ["Ta", 0.4473, 0.9746, 0.7107], ["Mg", 0.8391, 0.494, 0.9449]]}, "definitions": "The barrier for holes is the channel's valence edge less the insulator's, and that for electrons is the insulator's conduction edge less the channel's. By our own rule, the glass's valence edge passes over one filled level for every 20 anions, which in oxides usually puts it 0.2 to 0.7 eV under the highest, and with nitrogen can put it further. Its conduction edge passes over up to as many empty levels that are spread over fewer than ten atoms.", "run_times": ["r²SCAN and HSE06 on the channel's crystal (4 atoms): 11 s on 16 vCPUs (Intel Xeon).", "melt, quench and vibrations of the glass with PET-MAD, 6 runs (111 atoms): 2,278 to 2,385 s each on 4 vCPUs (AMD EPYC).", "r²SCAN relaxation of the glass in the DFT code, 6 runs (111 atoms): 126 to 722 s each on 16 vCPUs (AMD EPYC, Intel Xeon).", "levels of the glass in the DFT code, once with HSE06 and twice with dielectric-dependent PBE0, 6 runs (111 atoms): 217 to 468 s each on 16 vCPUs (AMD EPYC, Intel Xeon).", "melt and quench of the insulator on the channel with PET-MAD, 10 runs (297 atoms): 1,344 to 1,800 s each on 16 vCPUs (AMD EPYC, Intel Xeon).", "r²SCAN relaxation of the stack in the DFT code, 10 runs (387 atoms): 414 to 1,627 s each on 16 vCPUs (AMD EPYC, Intel Xeon)."]}